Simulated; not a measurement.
{"formula": "Sn3SeS2", "space_group": "P-3m1", "property": "Seebeck coefficient against doping and temperature", "of": {"carriers": "electrons"}, "method": {"name": "Boltzmann equation at a constant relaxation time, on HSE06's bands with spin–orbit coupling, as our own script fitted them to its levels and r²SCAN's", "program": "The DFT code and BoltzTraP2 26.3.1", "known_error": "In our tests on 16 doped crystals with gaps under 1 eV in r²SCAN, it missed 66 measured coefficients by 20 μV/K in the median, and nine in ten by under 70. Our checks add no k-points between the lines that a note describes, so a value can occasionally be off by several times what they show, above all where many bands cross near an edge, as in a supercell."}, "notes": ["Each mass is that of one parabolic band with as many electrons and the same conductivity or Seebeck coefficient. Those are of the electrons alone, and count the undoped crystal's own among them.", "The values without an axis are for grains of all orientations side by side.", "While one sign of carrier conducts, the coefficient depends on how the relaxation time changes with energy, and not on its length. The second set of values has scattering in proportion to the density of states, which in doped crystals missed measurements by more, nearly always falling short, and sometimes had the wrong sign.", "The highest power factor is sought among the dopings of 10¹⁷ to 10²¹ per cm³ that give the coefficient the carriers' own sign, and leave the Fermi level within 0.5 eV of the gap.", "Doping only moves the Fermi level in the static crystal's bands, which is crude at 10²¹ per cm³. Phonon drag and polarons are left out, and whether the crystal can be so doped or so heated isn't calculated.", "The remaining notes are on the crystal's structure and ground state.", "The ground state's two gaps alone don't show whether spin–orbit coupling has inverted the bands."], "caution": "Some of these results are doubtful; see the notes after them.", "values": {"net_doping_per_cm3": [1e+18, 1e+19, 1e+20, 1e+21], "seebeck_coefficient_microvolt_per_K": {"300 K": [-216, -244, -80, -25], "600 K": [-44, -123, -140, -51], "900 K": [-20, -47, -150, -77]}, "seebeck_coefficient_with_scattering_by_density_of_states_microvolt_per_K": {"300 K": [-187, -212, -47, -5], "600 K": [null, null, -93, -11], "900 K": [14, -4, -87, -19]}, "seebeck_coefficient_by_axis_microvolt_per_K": {"a": {"300 K": [-213, -245, -81, -25], "600 K": [-42, -122, -141, -50], "900 K": [-19, -46, -150, -77]}, "c": {"300 K": [null, null, null, -26], "600 K": [null, null, null, -51], "900 K": [-22, -49, -150, -77]}}, "conductivity_over_relaxation_time_1e18_per_ohm_m_s": {"300 K": [0.62, 3.1, 24, 110], "600 K": [4.7, 5.3, 21, 110], "900 K": [11, 12, 20, 110]}, "conductivity_over_relaxation_time_by_axis_1e18_per_ohm_m_s": {"a": {"300 K": [0.61, 3.1, 24, 110], "600 K": [4.7, 5.3, 21, 110], "900 K": [11, 12, 20, 110]}, "c": {"300 K": [null, null, null, 110], "600 K": [null, null, null, 110], "900 K": [11, 12, 20, 110]}}, "undoped_seebeck_coefficient_microvolt_per_K": {"300 K": null, "600 K": -33, "900 K": -17}, "undoped_seebeck_coefficient_with_scattering_by_density_of_states_microvolt_per_K": {"300 K": null, "600 K": null, "900 K": 16}, "undoped_seebeck_coefficient_by_axis_microvolt_per_K": {"a": {"300 K": null, "600 K": -31, "900 K": -16}, "c": {"300 K": null, "600 K": null, "900 K": -19}}, "undoped_conductivity_over_relaxation_time_1e18_per_ohm_m_s": {"300 K": 0.51, "600 K": 4.7, "900 K": 11}, "undoped_conductivity_over_relaxation_time_by_axis_1e18_per_ohm_m_s": {"a": {"300 K": 0.51, "600 K": 4.7, "900 K": 11}, "c": {"300 K": null, "600 K": 4.7, "900 K": 11}}, "undoped_carriers_of_each_sign_per_cm3": {"300 K": 9e+17, "600 K": 1.1e+19, "900 K": 3.1e+19}, "fermi_level_above_the_conduction_band_bottom_eV": {"300 K": [-0.07, -0.02, 0.08, 0.37], "600 K": [-0.08, -0.06, 0.06, 0.37], "900 K": [-0.09, -0.08, 0.02, 0.35]}, "conductivity_mass_in_electron_masses": {"300 K": [0.089, 0.091, 0.12, 0.25], "600 K": [0.12, 0.12, 0.14, 0.26], "900 K": [0.15, 0.15, 0.16, 0.26]}, "seebeck_mass_in_electron_masses": {"300 K": [0.69, 0.68, 0.6, 0.84], "600 K": [0.64, 0.64, 0.63, 0.85], "900 K": [0.66, 0.66, 0.67, 0.89]}, "highest_power_factor_over_relaxation_time_1e10_W_per_m_K2_s": {"300 K": 22, "600 K": 41, "900 K": null}, "doping_at_that_power_factor_per_cm3": {"300 K": 3e+19, "600 K": 1e+20, "900 K": null}, "seebeck_coefficient_at_that_power_factor_microvolt_per_K": {"300 K": -168, "600 K": -140, "900 K": null}, "with_a_coefficient_of_at_least_100_microvolt_per_K": {"highest_power_factor_over_relaxation_time_1e10_W_per_m_K2_s": {"900 K": 63}, "doping_at_that_power_factor_per_cm3": {"900 K": 3e+20}, "seebeck_coefficient_at_that_power_factor_microvolt_per_K": {"900 K": -115}}, "gap_of_these_bands_eV": 0.16}, "structure": {"cell": {"a": 4.134, "c": 10.132}, "sites": [["Sn", "1a", 0, 0, 0], ["Sn", "2d", "1/3", "2/3", 0.3244], ["Se", "1b", 0, 0, 0.5], ["S", "2d", "1/3", "2/3", 0.8379]], "relaxed_in": "r²SCAN+rVV10", "starting_structure": "a calculated one from the Open Quantum Materials Database"}, "ground_state": {"method": "r²SCAN+rVV10", "program": "dft", "energy_above_hull_meV_per_atom": 77, "magnetic_order": "none"}, "notes_on_the_results": {"notes": ["The bands are r²SCAN's, corrected by a fit to HSE06's own levels at 43 k-points. Near the edges the fit misses a point that is left out of it by about 3 meV, on average.", "The bands have a gap of 0.16 eV, against a gap of 0.17 eV in r²SCAN with spin–orbit coupling.", "Within 0.3 eV of their bottom, the conduction bands have minima at a point near k = (0.47, 0.06, 0.5) (3 valleys) and at a point near k = (0.01, 0.05, 0.47) (one valley, 0.01 eV higher). Here k is in the reciprocal axes of the conventional cell. Valleys with a barrier of under 15 meV between them count as one. Where two bands cross, the interpolation can make the crossing look like a valley.", "The sums count the calculated bands' states within 1.2 eV of the band edges, with BoltzTraP2's limit on the Fermi function's argument (fd._FD_XMAX) set to 60. For the second set, our script finds the mean squared velocity at each energy in bins of 0.005 meV, on up to eight randomly shifted k-meshes.", "BoltzTraP2 interpolated the bands from 2,076 k-points that symmetry leaves distinct, and misses further points near the edges by about 1 meV. The crystal's lattice planes lie up to 10.1 Å apart, so each k-point near a band edge was put on a line of 12 across the zone, at right angles to those planes. As a check, the sums were repeated with lines of half as many, and with a Fourier series that is smoother from one line to the next, and on a coarser mesh of the interpolated bands, each time with other random shifts. That changes the given tables of Seebeck coefficients and conductivities by 5% or less, with a coefficient's size taken as at least 86 μV/K and at most 500. Any that it changes by over 5%, or doesn't give, is null, as is an axis's coefficient wherever its conductivity is. So is any mass or power factor that rests on one, or itself changes by over 10%, or whose best doping isn't settled.", "If the real crystal has a gap, even HSE06 may leave it too narrow or closed, since the structure was relaxed without one, which can move the bonds that set it.", "The undoped crystal's own electrons and holes change the coefficient by 10 μV/K or more up to 10¹⁸ per cm³ at 300 K, up to 10¹⁹ at 600 K and up to 10²⁰ at 900 K, and the second set's often at heavier doping and lower temperature too. Those values hang on the gap, and on giving electrons and holes the same relaxation time.", "The undoped values hang on the gap, and the coefficient above all on the assumption that electrons and holes have the same relaxation time. At 900 K the two sets disagree even in its sign, so the bands alone don't settle it.", "The remaining notes are on the crystal's structure and ground state.", "The ground state's bands, in r²SCAN+rVV10, touch or overlap only slightly, and that functional can close a real gap."]}, "run_times": {"this_property": ["r²SCAN single point, 2 runs (6 atoms): 6 s (72 k-points) and 8 s (243 k-points) on 4 vCPUs (Intel Xeon).", "r²SCAN single point with band energies, 5 runs (6 atoms, 144 k-points): from 10 s (bands at 68 k-points) to 12 s (bands at 103 k-points) on 4 vCPUs (Intel Xeon), summing to 53 s.", "r²SCAN single point with band energies (6 atoms, 144 k-points, bands at 556 k-points): 18 s on 16 vCPUs (Intel Xeon).", "r²SCAN+SOC single point with band energies, 6 runs (6 atoms, 144 k-points): from 6 s (bands at 31 k-points) to 17 s (bands at 132 k-points) on 16 vCPUs (AMD EPYC), summing to 78 s.", "r²SCAN+SOC single point with band energies, 2 runs (6 atoms, 144 k-points): 12 s (bands at 10 k-points) and 15 s (bands at 11 k-points) on 4 vCPUs (Intel Xeon).", "Gaussian-process model of a hybrid's correction to the bands, 3 runs: 2 s each on 4 vCPUs (AMD EPYC), summing to 6 s.", "HSE06+SOC single point with band energies, 2 runs (6 atoms, 50 k-points, light settings): 59 s (bands at 15 k-points) and 2.2 min (bands at 18 k-points) on 16 vCPUs.", "r²SCAN+SOC single point with band energies, 8 runs (6 atoms, 144 k-points): from 39 s to 3.4 min (both of those: bands at 177 k-points) on 16 vCPUs (Intel Xeon), summing to 8.4 min.", "BoltzTraP2, band interpolation and Boltzmann transport, 4 runs (6 atoms, 4 bands): from 23 s to 71 s (both of those: 2,076 irreducible k-points) on 4 vCPUs, summing to 3.0 min.", "BoltzTraP2, band interpolation and search for valleys (6 atoms, 4 bands, 662 irreducible k-points): 17 s on 4 vCPUs (AMD EPYC).", "Together these used 3.9 vCPU-hours."]}}